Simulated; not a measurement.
{"film": "amorphous SiO₂", "gas": "HBr", "bond": "Si–O", "reaction": "Si–O + HBr → Si–Br + H–O", "method": "Plane-wave PAW DFT in VASP 6.6.1, at Γ, in fixed periodic cells with one molecule and no spin. The learned potential PET-MAD, with D3(BJ), proposed paths from each bond's roomiest sides, chose the bonds that DFT repeats, and chose the optimiser's steps. r²SCAN+rVV10 converged every minimum and saddle on its own forces at 400 eV, and relaxed down both sides of each saddle. Vibrations, and the energies that an outcome or a doubt quotes, are also at those settings. The other energies are single points at those structures, at 600 eV and with harder PAW datasets for most non-metals, in r²SCAN+rVV10, r²SCAN, rev-vdW-DF2 and PBE0-D3(BJ), of which the last three may prefer other structures. The top and the products were also tried as a triplet and with opposed spins, in r²SCAN+rVV10.", "cells": "The film is modelled by 6 periodic cells, with no surface, which were chosen from 12 for a low energy, a wide gap and few dangling bonds. First the learned potential PET-MAD-S 1.6 quenched them from the melt at a median of about 80 K/ps, with springs to keep hot anions from pairing. r²SCAN, in an earlier build of our DFT code, then aged each by keeping whichever of over 100 local disturbances lowered it, and r²SCAN+rVV10 relaxed it to zero stress. This record uses 3 of them, with their atoms relaxed again in VASP.", "atoms_in_a_cell": {"O": 72, "Si": 36}, "check_against_measurements": "These reactions missed our check against the literature, which is thin, and covers only H₂O and H₂ at Si–O, Ge–O, Si–Si and Si–N. With zero-point energies, r²SCAN+rVV10's lowest energies of reaction were 0.5 to 1.6 eV under four measured enthalpies, in silica, a sodium silicate and amorphous silicon, with one sign right. That mean error of 1.1 eV, or 530% of their size, misses both our first mark of 35% and the looser 0.3 eV that replaced it. Looking afterwards, we found each measured value between our lowest and typical ones, so these quickly made cells' most strained bonds are probably weaker than those that such measurements see. Only two of three measured orders were right, as H₂ came out harder to free from silicon than from its nitride. Two barriers met their mark of 25% on average, which says little: H₂'s release from silicon was 36% too high, and SiO₂'s typical barrier for H₂O matched a value that a model only extrapolates from the growth of cracks.", "known_errors": "In 14 such reactions of small molecules, all four functionals put the top too low against CCSD(T), by 0.16 to 0.23 eV on average (12 to 18%). So their agreement doesn't bound the error, and a rate may be 10³ to 10⁴ times too high at 25 °C, though tunnelling would raise the true one. Their energies of reaction were 0.03 to 0.05 eV off (4 to 8%). At 26 bonds in films, none of them a sulphide or selenide, our second DFT code agreed in r²SCAN+rVV10 to about 0.01 eV (1 to 2%). So did a 2×2×2 mesh, but for In₂O₃ and silicon's Si–Si, where it was 0.05 to 0.08 eV higher (3 to 13%). The search can miss the molecule's lowest pose near a bond, which leaves a barrier too low. The rest is by the learned potential. In a cell twice as wide, tops moved by 0.05 eV on average (3%) and products by 0.08 eV (13%), mostly down. The choice of random bonds leaves a typical value unsure by about 0.2 eV (11% of a top, and 27% of an energy of reaction), and a lowest value depends on these cells' few most strained bonds. In eight cases of silicon's compounds with no metal, a search with twice the effort moved no lowest or median top or energy of reaction by over 0.07 eV (7% of their mean size).", "definitions": "The molecule H–Y splits across one of the film's bonds M–X, to give M–Y and X–H. Here M is Si, X is O, and Y is the molecule's Br. Energies over the free gas include the strain of making room in a cell of fixed volume, which a surface would spare, and which can outweigh the bonds' own energies in a dense film or for a large molecule. The molecule reacts alone, inside the film. A second molecule, a surface, a charge or a radical can lower the barrier greatly. Other reactions, as where H goes to an atom that isn't bonded to M, weren't searched, and may be easier or end lower. These products too may lie lower once they have moved further apart. The top is the path's highest saddle, and the barrier counts from the lowest minimum found before it, which is usually the intact molecule near the bond or bound to M. Its way through the film to that minimum isn't included, and may be the slower step. The potential also proposed other forms of the molecule and of the products near the path's two ends, and the ways between those and the path weren't followed. The energy of reaction is that of the products' lowest form found. Where the film relaxed lower once the gas was taken away, energies count from that. Rates are for one bond, by harmonic transition-state theory, with no tunnelling or back reaction. Only the molecule, M, X and X's own H vibrate, none more softly than 60 cm⁻¹. A prefactor goes with the barrier as given, and so holds the zero-point term. The rate at 1 bar is the rate once there times the chance that a molecule is there, in equilibrium with an ideal gas, and free energies have each gas at 1 bar. The film needn't last at these temperatures.", "search": "The cells have 432 such bonds. The potential searched 24 at random, and 24 more whose tops or products were their cell's lowest in a quicker look at the rest. At the random ones it found a saddle at 20 and products that didn't last at 4. Those counts aren't DFT's. At each bond with a barrier the potential then tried eight more poses of the intact molecule, and any in which the film had moved far or settled was passed over. DFT relaxed the lowest if it looked likely to add at least 0.08 eV and a tenth to the barrier, beyond any lasting change of the film at the path's start. ", "summary_eV": {"the lowest top over the free gas": {"r²SCAN+rVV10": 0.57, "r²SCAN": 0.88, "rev-vdW-DF2": 0.59, "PBE0-D3(BJ)": 0.54}, "the barrier at the bond with the lowest top": {"r²SCAN+rVV10": 0.9, "r²SCAN": 0.89, "rev-vdW-DF2": 0.84, "PBE0-D3(BJ)": 0.88}, "the lowest energy of reaction": {"r²SCAN+rVV10": -0.32, "r²SCAN": -0.01, "rev-vdW-DF2": -0.2, "PBE0-D3(BJ)": -0.43}, "a typical top over the free gas": {"r²SCAN+rVV10": 1.65, "r²SCAN": 1.98, "rev-vdW-DF2": 1.65, "PBE0-D3(BJ)": 1.64, "note": "It's over 3 bonds. M and X stay bonded at 1 of them."}, "a typical barrier": {"r²SCAN+rVV10": 1.74, "r²SCAN": 1.74, "rev-vdW-DF2": 1.66, "PBE0-D3(BJ)": 1.72, "note": "It's over 3 bonds. M and X stay bonded at 1 of them."}, "a typical energy of reaction": {"r²SCAN+rVV10": 1.22, "r²SCAN": 1.55, "rev-vdW-DF2": 1.22, "PBE0-D3(BJ)": 1.18, "note": "It's over 3 bonds. M and X stay bonded at 1 of them."}}, "methods_agree_on": {"the sign of the lowest energy of reaction": true, "the sign of a typical energy of reaction": true, "the order of the bonds' tops": true, "the order of their energies of reaction": true}, "bonds": [{"cell": 2, "atoms_M_and_X": [95, 58], "chosen_for": "a low top", "outcome": "The path has one saddle. With the rest of the film held, the reacting atoms have no unstable vibration at the top, so their softest stands in for it, and any rate is rougher.", "over_the_free_gas_and_the_bare_film_eV": {"before the top": {"r²SCAN+rVV10": -0.51, "r²SCAN": -0.22, "rev-vdW-DF2": -0.5, "PBE0-D3(BJ)": -0.53}, "top": {"r²SCAN+rVV10": 0.72, "r²SCAN": 1.02, "rev-vdW-DF2": 0.67, "PBE0-D3(BJ)": 0.69}, "products": {"r²SCAN+rVV10": 0.46, "r²SCAN": 0.77, "rev-vdW-DF2": 0.43, "PBE0-D3(BJ)": 0.44}}, "barrier_eV": {"r²SCAN+rVV10": 1.22, "r²SCAN": 1.24, "rev-vdW-DF2": 1.17, "PBE0-D3(BJ)": 1.22}, "r²SCAN+rVV10": {"zero-point_energies_to_add_eV": {"before the top": 0.02, "top": 0.12, "products": 0.12}, "bare_film": {"M's_neighbours_Å": "O 1.61, O 1.63, O 1.63, O 1.63", "X's_neighbours_Å": "Si 1.63, Si 1.63", "angles_at_X_from_M_degrees": [122], "distances_Å": {"M–X": 1.63}, "Bader_charges": {"M": 3.25, "X": -1.62}, "gap_at_Γ_eV": {"r²SCAN+rVV10": 6.22, "PBE0-D3(BJ)": 8.25}}, "before the top": {"distances_Å": {"M–X": 1.64, "M–Y": 4.01, "Y–H": 1.43, "X–H": 2.63}, "Bader_charges": {"M": 3.25, "X": -1.63, "Y": -0.15, "H": 0.17}, "Y's_neighbours_Å": "H 1.43", "gap_at_Γ_eV": {"r²SCAN+rVV10": 5.65, "PBE0-D3(BJ)": 7.34}}, "top": {"distances_Å": {"M–X": 2.28, "M–Y": 2.34, "Y–H": 2.43, "X–H": 0.98}, "Bader_charges": {"M": 3.1, "X": -1.46, "Y": -0.66, "H": 0.66}, "gap_at_Γ_eV": {"r²SCAN+rVV10": 5.1, "PBE0-D3(BJ)": 6.8}}, "products": {"distances_Å": {"M–X": 3.28, "M–Y": 2.24, "Y–H": 2.59, "X–H": 0.97}, "Bader_charges": {"M": 3.13, "X": -1.47, "Y": -0.67, "H": 0.66}, "Y's_neighbours_Å": "Si 2.24", "gap_at_Γ_eV": {"r²SCAN+rVV10": 5.64, "PBE0-D3(BJ)": 7.37}}, "atoms_about_M_at_the_top_Å": "Si(M) 0.00 0.00 0.00; O 1.20 0.51 0.97; O -1.55 0.52 0.14; O -0.31 -1.47 0.66; O(X) 1.17 -1.30 -1.47; Br(Y) 0.40 1.51 -1.75; H(H) 1.55 -0.61 -2.05; Si -2.17 1.43 1.30; Si 0.09 -2.37 -2.14; O -1.23 -1.51 -2.56; O 3.47 0.37 -0.36; O -0.21 -3.40 -0.94; O -0.01 -0.29 -4.50; O 0.65 -3.17 -3.41", "rates": {"25 °C": {"log10_prefactor_per_s": 9.6, "log10_rate_once_there_per_s": -11.1, "log10_rate_at_1_bar_per_s": -11.1, "its_range_over_the_methods": [-14.4, -10.2], "free_energy_of_reaction_eV": 1.01}, "400 °C": {"log10_prefactor_per_s": 10.3, "log10_rate_once_there_per_s": 1.1, "log10_rate_at_1_bar_per_s": -1.3, "its_range_over_the_methods": [-3.6, -1.0], "free_energy_of_reaction_eV": 1.54}, "900 °C": {"log10_prefactor_per_s": 10.5, "log10_rate_once_there_per_s": 5.2, "log10_rate_at_1_bar_per_s": 1.5, "its_range_over_the_methods": [0.2, 1.7], "free_energy_of_reaction_eV": 2.21}}}}, {"cell": 2, "atoms_M_and_X": [105, 38], "chosen_for": "being typical", "outcome": "The path has one saddle. The barrier counts from another minimum of the molecule's, which lies 0.11 eV under the path's start. With the rest of the film held, the reacting atoms have no unstable vibration at the top, so their softest stands in for it, and any rate is rougher.", "over_the_free_gas_and_the_bare_film_eV": {"before the top": {"r²SCAN+rVV10": 0.51, "r²SCAN": 0.87, "rev-vdW-DF2": 0.61, "PBE0-D3(BJ)": 0.54}, "top": {"r²SCAN+rVV10": 1.57, "r²SCAN": 1.94, "rev-vdW-DF2": 1.58, "PBE0-D3(BJ)": 1.6}, "products": {"r²SCAN+rVV10": 1.19, "r²SCAN": 1.56, "rev-vdW-DF2": 1.19, "PBE0-D3(BJ)": 1.17}}, "barrier_eV": {"r²SCAN+rVV10": 1.06, "r²SCAN": 1.07, "rev-vdW-DF2": 0.97, "PBE0-D3(BJ)": 1.06}, "r²SCAN+rVV10": {"zero-point_energies_to_add_eV": {"before the top": 0.07, "top": 0.09, "products": 0.14}, "bare_film": {"M's_neighbours_Å": "O 1.61, O 1.62, O 1.62, O 1.64", "X's_neighbours_Å": "Si 1.62, Si 1.63", "angles_at_X_from_M_degrees": [128], "distances_Å": {"M–X": 1.62}, "Bader_charges": {"M": 3.27, "X": -1.63}, "gap_at_Γ_eV": {"r²SCAN+rVV10": 6.22, "PBE0-D3(BJ)": 8.25}}, "before the top": {"distances_Å": {"M–X": 1.61, "M–Y": 3.51, "Y–H": 1.43, "X–H": 3.57}, "Bader_charges": {"M": 3.27, "X": -1.63, "Y": -0.16, "H": 0.19}, "Y's_neighbours_Å": "H 1.43", "gap_at_Γ_eV": {"r²SCAN+rVV10": 5.13, "PBE0-D3(BJ)": 6.86}}, "top": {"distances_Å": {"M–X": 1.82, "M–Y": 2.67, "Y–H": 1.91, "X–H": 1.03}, "Bader_charges": {"M": 3.17, "X": -1.54, "Y": -0.61, "H": 0.62}, "gap_at_Γ_eV": {"r²SCAN+rVV10": 4.86, "PBE0-D3(BJ)": 6.52}}, "products": {"distances_Å": {"M–X": 2.54, "M–Y": 2.22, "Y–H": 2.74, "X–H": 0.97}, "Bader_charges": {"M": 3.13, "X": -1.49, "Y": -0.66, "H": 0.67}, "Y's_neighbours_Å": "Si 2.22", "gap_at_Γ_eV": {"r²SCAN+rVV10": 5.37, "PBE0-D3(BJ)": 7.11}}, "atoms_about_M_at_the_top_Å": "Si(M) 0.00 0.00 0.00; O -0.57 -1.10 -1.05; O -0.68 1.45 -0.32; O 1.58 0.39 -0.31; O(X) 0.46 -1.23 1.26; H(H) -0.43 -1.26 1.78; Br(Y) -1.86 0.00 1.92; Si 2.25 1.09 -1.63; Si 1.81 -1.72 2.15; O 2.32 -0.39 2.89; O 2.69 -2.50 1.07; O 1.29 -2.72 3.33; O -0.95 -3.88 2.25; O -1.09 -2.37 4.37", "rates": {"25 °C": {"log10_prefactor_per_s": 12.0, "log10_rate_once_there_per_s": -5.9, "log10_rate_at_1_bar_per_s": -23.3, "its_range_over_the_methods": [-29.6, -23.3], "free_energy_of_reaction_eV": 1.78}, "400 °C": {"log10_prefactor_per_s": 12.2, "log10_rate_once_there_per_s": 4.3, "log10_rate_at_1_bar_per_s": -7.7, "its_range_over_the_methods": [-10.5, -7.7], "free_energy_of_reaction_eV": 2.36}, "900 °C": {"log10_prefactor_per_s": 12.2, "log10_rate_once_there_per_s": 7.7, "log10_rate_at_1_bar_per_s": -2.3, "its_range_over_the_methods": [-3.9, -2.3], "free_energy_of_reaction_eV": 3.1}}}}, {"cell": 3, "atoms_M_and_X": [101, 16], "chosen_for": "being typical", "outcome": "The path has one saddle. The barrier counts from another minimum of the molecule's, which lies 0.34 eV under the path's start. With the rest of the film held, the reacting atoms have no unstable vibration at the top, so their softest stands in for it, and any rate is rougher.", "over_the_free_gas_and_the_bare_film_eV": {"before the top": {"r²SCAN+rVV10": -0.33, "r²SCAN": -0.01, "rev-vdW-DF2": -0.24, "PBE0-D3(BJ)": -0.33}, "top": {"r²SCAN+rVV10": 1.6, "r²SCAN": 1.92, "rev-vdW-DF2": 1.57, "PBE0-D3(BJ)": 1.58}, "products": {"r²SCAN+rVV10": 1.26, "r²SCAN": 1.56, "rev-vdW-DF2": 1.21, "PBE0-D3(BJ)": 1.19}}, "barrier_eV": {"r²SCAN+rVV10": 1.94, "r²SCAN": 1.93, "rev-vdW-DF2": 1.81, "PBE0-D3(BJ)": 1.91}, "r²SCAN+rVV10": {"zero-point_energies_to_add_eV": {"before the top": 0.05, "top": 0.13, "products": 0.14}, "bare_film": {"M's_neighbours_Å": "O 1.59, O 1.60, O 1.61, O 1.63", "X's_neighbours_Å": "Si 1.61, Si 1.61", "angles_at_X_from_M_degrees": [158], "distances_Å": {"M–X": 1.61}, "Bader_charges": {"M": 3.27, "X": -1.64}, "gap_at_Γ_eV": {"r²SCAN+rVV10": 6.23, "PBE0-D3(BJ)": 8.24}}, "before the top": {"distances_Å": {"M–X": 1.61, "M–Y": 6.4, "Y–H": 1.43, "X–H": 4.29}, "Bader_charges": {"M": 3.27, "X": -1.64, "Y": -0.18, "H": 0.19}, "Y's_neighbours_Å": "H 1.43", "gap_at_Γ_eV": {"r²SCAN+rVV10": 5.26, "PBE0-D3(BJ)": 6.94}}, "top": {"distances_Å": {"M–X": 1.97, "M–Y": 2.4, "Y–H": 2.19, "X–H": 0.99}, "Bader_charges": {"M": 3.14, "X": -1.51, "Y": -0.65, "H": 0.65}, "gap_at_Γ_eV": {"r²SCAN+rVV10": 4.94, "PBE0-D3(BJ)": 6.62}}, "products": {"distances_Å": {"M–X": 3.34, "M–Y": 2.22, "Y–H": 2.36, "X–H": 0.96}, "Bader_charges": {"M": 3.14, "X": -1.46, "Y": -0.68, "H": 0.64}, "Y's_neighbours_Å": "Si 2.22", "gap_at_Γ_eV": {"r²SCAN+rVV10": 5.65, "PBE0-D3(BJ)": 7.41}}, "atoms_about_M_at_the_top_Å": "Si(M) 0.00 0.00 0.00; O 0.73 -0.42 -1.37; O 0.13 -1.23 1.05; O 1.04 1.02 0.81; O(X) -0.80 1.59 -0.83; H(H) -1.38 1.09 -1.46; Br(Y) -2.19 -0.77 -0.62; Si 2.57 1.38 0.38; Si -0.60 -1.72 2.38; Si -1.59 3.02 -0.38; O -1.21 3.35 1.16; O -3.17 2.73 -0.50; O -0.91 4.11 -1.39", "rates": {"25 °C": {"log10_prefactor_per_s": 10.7, "log10_rate_once_there_per_s": -22.0, "log10_rate_at_1_bar_per_s": -24.5, "its_range_over_the_methods": [-29.8, -24.0], "free_energy_of_reaction_eV": 1.85}, "400 °C": {"log10_prefactor_per_s": 11.3, "log10_rate_once_there_per_s": -3.2, "log10_rate_at_1_bar_per_s": -8.2, "its_range_over_the_methods": [-10.6, -8.0], "free_energy_of_reaction_eV": 2.43}, "900 °C": {"log10_prefactor_per_s": 11.4, "log10_rate_once_there_per_s": 3.1, "log10_rate_at_1_bar_per_s": -2.6, "its_range_over_the_methods": [-4.0, -2.5], "free_energy_of_reaction_eV": 3.16}}}}, {"cell": 3, "atoms_M_and_X": [105, 68], "chosen_for": "being typical", "outcome": "The path has one saddle. M and X stay bonded in the products.", "over_the_free_gas_and_the_bare_film_eV": {"before the top": {"r²SCAN+rVV10": -0.45, "r²SCAN": -0.15, "rev-vdW-DF2": -0.4, "PBE0-D3(BJ)": -0.46}, "top": {"r²SCAN+rVV10": 1.77, "r²SCAN": 2.09, "rev-vdW-DF2": 1.8, "PBE0-D3(BJ)": 1.74}, "products": {"r²SCAN+rVV10": 1.22, "r²SCAN": 1.54, "rev-vdW-DF2": 1.27, "PBE0-D3(BJ)": 1.16}}, "barrier_eV": {"r²SCAN+rVV10": 2.22, "r²SCAN": 2.24, "rev-vdW-DF2": 2.21, "PBE0-D3(BJ)": 2.2}, "r²SCAN+rVV10": {"zero-point_energies_to_add_eV": {"before the top": 0.04, "top": 0.12, "products": 0.15}, "top's_imaginary_wavenumber_with_the_rest_of_the_film_held_per_cm": 263, "bare_film": {"M's_neighbours_Å": "O 1.60, O 1.62, O 1.62, O 1.63", "X's_neighbours_Å": "Si 1.60, Si 1.61", "angles_at_X_from_M_degrees": [165], "distances_Å": {"M–X": 1.6}, "Bader_charges": {"M": 3.26, "X": -1.65}, "gap_at_Γ_eV": {"r²SCAN+rVV10": 6.23, "PBE0-D3(BJ)": 8.24}}, "before the top": {"distances_Å": {"M–X": 1.6, "M–Y": 4.34, "Y–H": 1.44, "X–H": 3.09}, "Bader_charges": {"M": 3.26, "X": -1.65, "Y": -0.18, "H": 0.19}, "Y's_neighbours_Å": "H 1.44", "gap_at_Γ_eV": {"r²SCAN+rVV10": 5.41, "PBE0-D3(BJ)": 7.09}}, "top": {"distances_Å": {"M–X": 1.84, "M–Y": 2.62, "Y–H": 2.83, "X–H": 0.98}, "Bader_charges": {"M": 3.17, "X": -1.52, "Y": -0.7, "H": 0.68}, "gap_at_Γ_eV": {"r²SCAN+rVV10": 4.03, "PBE0-D3(BJ)": 5.67}}, "products": {"distances_Å": {"M–X": 1.86, "M–Y": 2.42, "Y–H": 3.85, "X–H": 0.99}, "Bader_charges": {"M": 3.16, "X": -1.55, "Y": -0.69, "H": 0.69}, "Y's_neighbours_Å": "Si 2.42", "gap_at_Γ_eV": {"r²SCAN+rVV10": 4.59, "PBE0-D3(BJ)": 6.27}}, "atoms_about_M_at_the_top_Å": "Si(M) 0.00 0.00 0.00; O 0.95 -1.07 0.72; O -0.36 1.42 0.66; O 1.03 0.46 -1.26; O(X) -1.12 -0.77 -1.25; H(H) -0.99 -1.72 -1.08; Br(Y) -1.75 -1.13 1.58; Si -2.80 -0.61 -1.65; O -3.50 0.53 -0.83; O -3.30 -2.07 -1.28; O 0.48 -3.48 -2.37; O -2.82 -0.18 -3.20; O -2.08 -4.02 -2.51", "rates": {"25 °C": {"log10_prefactor_per_s": 10.8, "log10_rate_once_there_per_s": -26.8, "log10_rate_at_1_bar_per_s": -27.1, "its_range_over_the_methods": [-32.3, -26.6], "free_energy_of_reaction_eV": 1.82}, "400 °C": {"log10_prefactor_per_s": 11.5, "log10_rate_once_there_per_s": -5.1, "log10_rate_at_1_bar_per_s": -8.9, "its_range_over_the_methods": [-11.3, -8.6], "free_energy_of_reaction_eV": 2.41}, "900 °C": {"log10_prefactor_per_s": 11.7, "log10_rate_once_there_per_s": 2.2, "log10_rate_at_1_bar_per_s": -2.7, "its_range_over_the_methods": [-4.1, -2.5], "free_energy_of_reaction_eV": 3.17}}}}, {"cell": 3, "atoms_M_and_X": [106, 36], "chosen_for": "a low top", "outcome": "The path has one saddle. The barrier counts from another minimum of the molecule's, which lies 0.03 eV under the path's start. With the rest of the film held, the reacting atoms have no unstable vibration at the top, so their softest stands in for it, and any rate is rougher.", "over_the_free_gas_and_the_bare_film_eV": {"before the top": {"r²SCAN+rVV10": -0.34, "r²SCAN": -0.01, "rev-vdW-DF2": -0.25, "PBE0-D3(BJ)": -0.34}, "top": {"r²SCAN+rVV10": 0.57, "r²SCAN": 0.88, "rev-vdW-DF2": 0.59, "PBE0-D3(BJ)": 0.54}, "products": {"r²SCAN+rVV10": 0.02, "r²SCAN": 0.32, "rev-vdW-DF2": 0.1, "PBE0-D3(BJ)": -0.08}}, "barrier_eV": {"r²SCAN+rVV10": 0.9, "r²SCAN": 0.89, "rev-vdW-DF2": 0.84, "PBE0-D3(BJ)": 0.88}, "r²SCAN+rVV10": {"zero-point_energies_to_add_eV": {"before the top": 0.04, "top": 0.09, "products": 0.13}, "bare_film": {"M's_neighbours_Å": "O 1.61, O 1.62, O 1.62, O 1.64", "X's_neighbours_Å": "Si 1.64, Si 1.64", "angles_at_X_from_M_degrees": [128], "distances_Å": {"M–X": 1.64}, "Bader_charges": {"M": 3.26, "X": -1.62}, "gap_at_Γ_eV": {"r²SCAN+rVV10": 6.23, "PBE0-D3(BJ)": 8.24}}, "before the top": {"distances_Å": {"M–X": 1.64, "M–Y": 3.67, "Y–H": 1.43, "X–H": 3.03}, "Bader_charges": {"M": 3.26, "X": -1.63, "Y": -0.12, "H": 0.16}, "Y's_neighbours_Å": "H 1.43", "gap_at_Γ_eV": {"r²SCAN+rVV10": 5.32, "PBE0-D3(BJ)": 7.01}}, "top": {"distances_Å": {"M–X": 1.86, "M–Y": 2.66, "Y–H": 1.98, "X–H": 1.02}, "Bader_charges": {"M": 3.16, "X": -1.55, "Y": -0.63, "H": 0.64}, "gap_at_Γ_eV": {"r²SCAN+rVV10": 4.71, "PBE0-D3(BJ)": 6.33}}, "products": {"distances_Å": {"M–X": 2.96, "M–Y": 2.24, "Y–H": 2.66, "X–H": 0.96}, "Bader_charges": {"M": 3.14, "X": -1.46, "Y": -0.68, "H": 0.66}, "Y's_neighbours_Å": "Si 2.24", "gap_at_Γ_eV": {"r²SCAN+rVV10": 5.47, "PBE0-D3(BJ)": 7.2}}, "atoms_about_M_at_the_top_Å": "Si(M) 0.00 0.00 0.00; O 0.90 0.92 0.97; O -0.64 -1.37 0.64; O -1.43 0.80 -0.17; O(X) 0.62 0.67 -1.62; H(H) 1.44 0.09 -1.78; Br(Y) 2.05 -1.50 -0.77; Si -0.08 1.69 -2.77; O -1.06 2.64 -1.94; O -0.85 0.70 -3.78; O 1.05 2.49 -3.59", "rates": {"25 °C": {"log10_prefactor_per_s": 10.9, "log10_rate_once_there_per_s": -4.4, "log10_rate_at_1_bar_per_s": -6.3, "its_range_over_the_methods": [-11.6, -5.9], "free_energy_of_reaction_eV": 0.59}, "400 °C": {"log10_prefactor_per_s": 11.2, "log10_rate_once_there_per_s": 4.4, "log10_rate_at_1_bar_per_s": -0.1, "its_range_over_the_methods": [-2.5, 0.1], "free_energy_of_reaction_eV": 1.14}, "900 °C": {"log10_prefactor_per_s": 11.2, "log10_rate_once_there_per_s": 7.3, "log10_rate_at_1_bar_per_s": 2.1, "its_range_over_the_methods": [0.8, 2.2], "free_energy_of_reaction_eV": 1.83}}}}, {"cell": 3, "atoms_M_and_X": [106, 42], "chosen_for": "low products", "outcome": "The path has one saddle.", "over_the_free_gas_and_the_bare_film_eV": {"before the top": {"r²SCAN+rVV10": -0.34, "r²SCAN": -0.01, "rev-vdW-DF2": -0.25, "PBE0-D3(BJ)": -0.33}, "top": {"r²SCAN+rVV10": 1.1, "r²SCAN": 1.42, "rev-vdW-DF2": 1.12, "PBE0-D3(BJ)": 1.08}, "products": {"r²SCAN+rVV10": -0.32, "r²SCAN": -0.01, "rev-vdW-DF2": -0.2, "PBE0-D3(BJ)": -0.43}}, "barrier_eV": {"r²SCAN+rVV10": 1.44, "r²SCAN": 1.43, "rev-vdW-DF2": 1.37, "PBE0-D3(BJ)": 1.41}, "r²SCAN+rVV10": {"zero-point_energies_to_add_eV": {"before the top": 0.04, "top": 0.09, "products": 0.14}, "top's_imaginary_wavenumber_with_the_rest_of_the_film_held_per_cm": 108, "bare_film": {"M's_neighbours_Å": "O 1.61, O 1.62, O 1.62, O 1.64", "X's_neighbours_Å": "Si 1.62, Si 1.63", "angles_at_X_from_M_degrees": [143], "distances_Å": {"M–X": 1.62}, "Bader_charges": {"M": 3.26, "X": -1.62}, "gap_at_Γ_eV": {"r²SCAN+rVV10": 6.23, "PBE0-D3(BJ)": 8.24}}, "before the top": {"distances_Å": {"M–X": 1.63, "M–Y": 3.68, "Y–H": 1.43, "X–H": 2.85}, "Bader_charges": {"M": 3.26, "X": -1.63, "Y": -0.13, "H": 0.16}, "Y's_neighbours_Å": "H 1.43", "gap_at_Γ_eV": {"r²SCAN+rVV10": 5.3, "PBE0-D3(BJ)": 6.99}}, "top": {"distances_Å": {"M–X": 1.87, "M–Y": 2.69, "Y–H": 2.04, "X–H": 1.03}, "Bader_charges": {"M": 3.17, "X": -1.53, "Y": -0.63, "H": 0.63}, "gap_at_Γ_eV": {"r²SCAN+rVV10": 4.38, "PBE0-D3(BJ)": 6.0}}, "products": {"distances_Å": {"M–X": 3.68, "M–Y": 2.19, "Y–H": 3.33, "X–H": 0.97}, "Bader_charges": {"M": 3.14, "X": -1.49, "Y": -0.68, "H": 0.68}, "Y's_neighbours_Å": "Si 2.19", "gap_at_Γ_eV": {"r²SCAN+rVV10": 5.57, "PBE0-D3(BJ)": 7.3}}, "atoms_about_M_at_the_top_Å": "Si(M) 0.00 0.00 0.00; O 0.84 0.63 1.21; O 0.47 0.62 -1.44; O -1.51 0.66 0.16; O(X) -0.66 -1.70 0.43; H(H) -0.07 -2.17 -0.28; Br(Y) 1.88 -1.78 -0.75; Si -0.25 1.54 -2.55; Si -0.35 -2.71 1.80; O 0.73 -1.90 2.61; O 0.20 -4.05 1.15; O -1.59 -3.07 2.73", "rates": {"25 °C": {"log10_prefactor_per_s": 11.1, "log10_rate_once_there_per_s": -13.2, "log10_rate_at_1_bar_per_s": -15.1, "its_range_over_the_methods": [-20.5, -14.8], "free_energy_of_reaction_eV": 0.26}, "400 °C": {"log10_prefactor_per_s": 11.4, "log10_rate_once_there_per_s": 0.7, "log10_rate_at_1_bar_per_s": -3.9, "its_range_over_the_methods": [-6.3, -3.7], "free_energy_of_reaction_eV": 0.82}, "900 °C": {"log10_prefactor_per_s": 11.5, "log10_rate_once_there_per_s": 5.3, "log10_rate_at_1_bar_per_s": 0.1, "its_range_over_the_methods": [-1.3, 0.1], "free_energy_of_reaction_eV": 1.53}}}}], "run_times": ["r²SCAN+rVV10 relaxation of the film alone, in VASP, 3 runs (108 atoms): 171 to 280 s each on 16 vCPUs (AMD EPYC, Intel Xeon).", "a search for the reaction's paths with the learned potential PET-MAD and D3(BJ), 3 runs (110 atoms): 4,536 to 5,254 s each on 8 vCPUs (AMD EPYC).", "r²SCAN+rVV10 search for the saddle and its two sides, in VASP, with the learned potential PET-MAD choosing the steps, 6 runs (110 atoms): 1,816 to 3,553 s each on 16 vCPUs (AMD EPYC, Intel Xeon).", "r²SCAN+rVV10 relaxation of the products, in VASP, with the learned potential PET-MAD choosing the steps, 6 runs (110 atoms): 175 to 230 s each on 16 vCPUs (AMD EPYC, Intel Xeon).", "r²SCAN+rVV10 relaxation of the film once the gas is taken out, in VASP, with the learned potential PET-MAD choosing the steps, 6 runs (108 atoms): 189 to 507 s each on 16 vCPUs (AMD EPYC).", "a search for the molecule's other poses with the learned potential PET-MAD and D3(BJ), 6 runs (110 atoms): 42 to 92 s each on 4 vCPUs (AMD EPYC).", "single points in r²SCAN+rVV10, then rev-vdW-DF2, then r²SCAN, then PBE0-D3(BJ), in VASP, 21 runs (2 to 110 atoms): 338 to 1,727 s each on 16 vCPUs (AMD EPYC, Intel Xeon).", "r²SCAN+rVV10 vibrations of the reacting atoms, by finite differences, in VASP, 24 runs (108 to 110 atoms): 556 to 2,161 s each on 16 vCPUs (AMD EPYC, Intel Xeon).", "r²SCAN+rVV10 single points with no spin, opposed spins and as a triplet, in VASP, 12 runs (110 atoms): 416 to 2,069 s each on 16 vCPUs (AMD EPYC, Intel Xeon).", "r²SCAN+rVV10 relaxation of the intact molecule, in VASP, with the learned potential PET-MAD choosing the steps (110 atoms): 115 s on 16 vCPUs (AMD EPYC).", "r²SCAN+rVV10 relaxation and vibrations of the free gas, in VASP (2 atoms): 370 s on 16 vCPUs (AMD EPYC)."]}